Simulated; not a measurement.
{"formula": "CsCuZrSeS2", "space_group": "Cmcm", "property": "band gap", "method": {"name": "HSE06, without phonons or spin–orbit coupling, but for the values that name the coupling", "program": "dft", "known_error": "In our tests on nine compounds of Cu with an early transition metal, HSE06 was usually too wide, by 0.3 eV on average, and in two such oxides of Ag it was within 0.25."}, "values": {"band_gap_eV": 1.2, "gap_type": "direct", "valence_top_at": "Γ", "conduction_bottom_at": "Γ", "least_direct_gap_eV": 1.2, "band_gap_with_spin_orbit_eV": 1.19}, "structure": {"cell": {"a": 3.8, "b": 15.646, "c": 10.04}, "sites": [["Cs", "4c", 0, 0.248, 0.25], ["Cu", "4c", 0, 0.5338, 0.25], ["Zr", "4a", 0, 0, 0], ["Se", "4c", 0, 0.9359, 0.25], ["S", "8f", 0, 0.3922, 0.5552]], "relaxed_in": "r²SCAN+rVV10", "starting_structure": "a calculated one from the Open Quantum Materials Database"}, "ground_state": {"method": "r²SCAN+rVV10", "program": "dft", "energy_above_hull_meV_per_atom": 15, "band_gap_eV": 0.64, "magnetic_order": "none"}, "notes_on_the_results": {"notes": ["The gap with spin–orbit coupling is HSE06's, less the 0.01 eV that the coupling takes from the gap in r²SCAN on this structure."]}, "run_times": {"this_property": ["HSE06 single point with band energies (12 atoms, 81 k-points, bands at 5 k-points): 36 s on 16 vCPUs (Intel Xeon).", "r²SCAN single point, 2 runs (12 atoms): 9 s (144 k-points) and 13 s (48 k-points) on 4 vCPUs.", "r²SCAN single point with band energies (12 atoms, 80 k-points, bands at 99 k-points): 21 s on 16 vCPUs (Intel Xeon).", "r²SCAN single point with band energies (12 atoms, 80 k-points, bands at 4 k-points): 17 s on 4 vCPUs (Intel Xeon).", "r²SCAN+SOC single point with band energies (12 atoms, 81 k-points, with a search for the band edges over many further k-points): 14 s on 16 vCPUs (Intel Xeon).", "Together these used 22 vCPU-minutes.", "Of these, the runs added for a study of the band edges with spin–orbit coupling (methods run: r²SCAN, r²SCAN+SOC) used 12 vCPU-minutes.", "A calculation may also rest on runs that weren't added for it."]}}